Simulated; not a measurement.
{"material": "amorphous Dy₂Zn₂O₅ on GaN", "family": "amorphous insulators on GaN and silicon carbide", "design": {"channel": "GaN", "host": "Zn", "guest": "Dy", "share": 0.5, "nitrogen": 0}, "what": "one periodic stack of amorphous Dy₂Zn₂O₅ and GaN(0001), with two interfaces", "formula": "Dy26Ga120Zn26H18N120O74", "method": "Quenched from the melt with the learned potential PET-MAD, and partly relaxed in r²SCAN (our DFT code) with the channel's inner planes held. The barriers use this stack's line-up, HSE06 edges for the channel, and dielectric-dependent PBE0 edges for the vibrating glass. The channel is two mirrored halves, whose backs are capped with hydrogen and face each other across a gap.", "check_against_measurements": {"summary": "Barriers for holes were compared with 18 photoemission values from three groups, mostly of simple oxides on GaN. A change of insulator within one group's values was 0.63 eV off, against 1.03 eV for predicting no change, but among the metal oxides alone it was hardly better than predicting no change. Barriers for electrons failed the same check (1.6 eV off, no better than no change), and oxynitrides, the interface's own dipole and the other properties are unchecked.", "properties": {"barrier for holes": {"bar": "missed, with an error in a change of 0.63 eV, where 0.5 was allowed and predicting no change gives 1.03", "least_change_taken_as_resolved": "0.65 eV"}}, "failed": {"barrier for electrons": "an error in a change of 1.63 eV, against a bar of 0.50 and 1.60 for predicting no change"}}, "known_limit": "Against 12 measured cases on GaN and SiC, ten of this method's conduction edges were within about 0.8 eV, as often high as low. MgO's was about 3 eV too low, and that of an oxide of Al and Ti 1.5 eV too high. So a change in the barrier for electrons between insulators was no better than predicting none. Where our DFT code holds a lanthanide's 4f shell in the core, it uses pslibrary's PAW files with an added f projector. That projector was set by agreement with VASP, so a repeat in VASP isn't wholly independent.", "caveats": ["The learned potential treated Dy as Y. DFT has Dy with its 4f shell in the core, so the edges leave out any 4f levels.", "By our own rule, a cell is partly crystallised if its cations' strongest Bragg peak is over half a perfect crystal's. Glassy ones have 0.15 to 0.4 of it, and some lie between.", "The hybrid's gaps of these glasses can miss those of real films by about 2 eV either way. Silica's is 9.9 eV against a measured 8.9 (Afanas'ev and Stesmans, 2000), and MgO's barriers on GaN are 2.3 eV for holes and 0.1 for electrons, against a measured 1.2 and 2.8 (Supardan and colleagues, 2019)."], "against_photoemission": "This very pair wasn't compared. In the check's ZnO on GaN, the barrier for holes is 0.71 eV below one group's measured value. This design may miss by another amount.", "quench_ps": 13.8, "partly_crystallised": false, "strongest_bragg_peak_of_the_cations": 0.324, "barriers_ev": {"electrons": 0.053, "holes": 1.154}, "r2scan_gap_at_one_k_point_ev": 1.956, "largest_force_left_ev_angstrom": 0.111, "structure_from_learned_potential": {"lattice_angstrom": [[9.567, 5.524, 0.0], [-9.567, 5.524, 0.0], [0.0, 0.0, 47.811]], "sites_fractional": [["Ga", 0.9951, 0.4951, 0.5877], ["Ga", 0.1637, 0.8305, 0.587], ["Ga", 0.9976, 0.0, 0.5874], ["Ga", 0.1616, 0.3305, 0.5864], ["Ga", 0.3329, 0.665, 0.5849], ["Ga", 0.3273, 0.1624, 0.5866], ["Ga", 0.4982, 0.4967, 0.5858], ["Ga", 0.6662, 0.8314, 0.5857], ["Ga", 0.4994, 0.9989, 0.5854], ["Ga", 0.6633, 0.3304, 0.5883], ["Ga", 0.8295, 0.6635, 0.5892], ["Ga", 0.8267, 0.1621, 0.5871], ["N", 0.1624, 0.6627, 0.5738], ["N", 0.3298, 0.9964, 0.5732], ["N", 0.163, 0.1651, 0.5731], ["N", 0.3305, 0.4962, 0.573], ["N", 0.4994, 0.8318, 0.5725], ["N", 0.4966, 0.3287, 0.5735], ["N", 0.6658, 0.6637, 0.5734], ["N", 0.8317, 0.9988, 0.5731], ["N", 0.6644, 0.1669, 0.5731], ["N", 0.8304, 0.4985, 0.5745], ["N", 0.996, 0.8304, 0.5745], ["N", 0.9947, 0.3301, 0.5736], ["Ga", 0.1656, 0.666, 0.5327], ["Ga", 0.3327, 0.9994, 0.5325], ["Ga", 0.1662, 0.1663, 0.5325], ["Ga", 0.333, 0.4991, 0.5323], ["Ga", 0.5004, 0.8334, 0.5321], ["Ga", 0.4999, 0.3324, 0.5328], ["Ga", 0.6671, 0.6663, 0.5327], ["Ga", 0.8336, 0.0003, 0.5326], ["Ga", 0.6669, 0.1674, 0.5326], ["Ga", 0.8328, 0.5, 0.5333], ["Ga", 0.999, 0.8326, 0.5333], ["Ga", 0.9992, 0.333, 0.5328], ["N", 0.0, 0.5, 0.5191], ["N", 0.1667, 0.8333, 0.5191], ["N", 0.0, 0.0, 0.5191], ["N", 0.1667, 0.3333, 0.5191], ["N", 0.3333, 0.6667, 0.5191], ["N", 0.3333, 0.1667, 0.5191], ["N", 0.5, 0.5, 0.5191], ["N", 0.6667, 0.8333, 0.5191], ["N", 0.5, 0.0, 0.5191], ["N", 0.6667, 0.3333, 0.5191], ["N", 0.8333, 0.6667, 0.5191], ["N", 0.8333, 0.1667, 0.5191], ["Ga", 0.0, 0.5, 0.4782], ["Ga", 0.1667, 0.8333, 0.4782], ["Ga", 0.0, 0.0, 0.4782], ["Ga", 0.1667, 0.3333, 0.4782], ["Ga", 0.3333, 0.6667, 0.4782], ["Ga", 0.3333, 0.1667, 0.4782], ["Ga", 0.5, 0.5, 0.4782], ["Ga", 0.6667, 0.8333, 0.4782], ["Ga", 0.5, 0.0, 0.4782], ["Ga", 0.6667, 0.3333, 0.4782], ["Ga", 0.8333, 0.6667, 0.4782], ["Ga", 0.8333, 0.1667, 0.4782], ["N", 0.1667, 0.6667, 0.4648], ["N", 0.3333, 1.0, 0.4648], ["N", 0.1667, 0.1667, 0.4648], ["N", 0.3333, 0.5, 0.4648], ["N", 0.5, 0.8333, 0.4648], ["N", 0.5, 0.3333, 0.4648], ["N", 0.6667, 0.6667, 0.4648], ["N", 0.8333, 1.0, 0.4648], ["N", 0.6667, 0.1667, 0.4648], ["N", 0.8333, 0.5, 0.4648], ["N", 0.0, 0.8333, 0.4648], ["N", 1.0, 0.3333, 0.4648], ["Ga", 0.1667, 0.6667, 0.4239], ["Ga", 0.3333, 1.0, 0.4239], ["Ga", 0.1667, 0.1667, 0.4239], ["Ga", 0.3333, 0.5, 0.4239], ["Ga", 0.5, 0.8333, 0.4239], ["Ga", 0.5, 0.3333, 0.4239], ["Ga", 0.6667, 0.6667, 0.4239], ["Ga", 0.8333, 1.0, 0.4239], ["Ga", 0.6667, 0.1667, 0.4239], ["Ga", 0.8333, 0.5, 0.4239], ["Ga", 0.0, 0.8333, 0.4239], ["Ga", 1.0, 0.3333, 0.4239], ["N", 0.0, 0.5, 0.4105], ["N", 0.1667, 0.8333, 0.4105], ["N", 0.0, 0.0, 0.4105], ["N", 0.1667, 0.3333, 0.4105], ["N", 0.3333, 0.6667, 0.4105], ["N", 0.3333, 0.1667, 0.4105], ["N", 0.5, 0.5, 0.4105], ["N", 0.6667, 0.8333, 0.4105], ["N", 0.5, 0.0, 0.4105], ["N", 0.6667, 0.3333, 0.4105], ["N", 0.8333, 0.6667, 0.4105], ["N", 0.8333, 0.1667, 0.4105], ["Ga", 0.0, 0.5, 0.3696], ["Ga", 0.1667, 0.8333, 0.3696], ["Ga", 0.0, 0.0, 0.3696], ["Ga", 0.1667, 0.3333, 0.3696], ["Ga", 0.3333, 0.6667, 0.3696], ["Ga", 0.3333, 0.1667, 0.3696], ["Ga", 0.5, 0.5, 0.3696], ["Ga", 0.6667, 0.8333, 0.3696], ["Ga", 0.5, 0.0, 0.3696], ["Ga", 0.6667, 0.3333, 0.3696], ["Ga", 0.8333, 0.6667, 0.3696], ["Ga", 0.8333, 0.1667, 0.3696], ["N", 0.1667, 0.6667, 0.3562], ["N", 0.3333, 1.0, 0.3562], ["N", 0.1667, 0.1667, 0.3562], ["N", 0.3333, 0.5, 0.3562], ["N", 0.5, 0.8333, 0.3562], ["N", 0.5, 0.3333, 0.3562], ["N", 0.6667, 0.6667, 0.3562], ["N", 0.8333, 1.0, 0.3562], ["N", 0.6667, 0.1667, 0.3562], ["N", 0.8333, 0.5, 0.3562], ["N", 0.0, 0.8333, 0.3562], ["N", 1.0, 0.3333, 0.3562], ["H", 0.3333, 1.0, 0.3348], ["H", 0.1667, 0.1667, 0.3348], ["H", 0.3333, 0.5, 0.3348], ["H", 0.5, 0.8333, 0.3348], ["H", 0.6667, 0.6667, 0.3348], ["H", 0.6667, 0.1667, 0.3348], ["H", 0.8333, 0.5, 0.3348], ["H", 0.0, 0.8333, 0.3348], ["H", 1.0, 0.3333, 0.3348], ["Ga", 0.9986, 0.4973, 0.0023], ["Ga", 0.1725, 0.8277, 0.0011], ["Ga", 0.0009, 0.001, 0.0011], ["Ga", 0.1648, 0.3339, 0.0007], ["Ga", 0.3372, 0.6645, 0.9996], ["Ga", 0.3291, 0.1643, 0.0008], ["Ga", 0.4978, 0.4963, 0.0007], ["Ga", 0.6695, 0.8319, 0.9985], ["Ga", 0.5, 0.0031, 0.9991], ["Ga", 0.6672, 0.334, 0.9997], ["Ga", 0.8381, 0.6671, 0.0001], ["Ga", 0.8302, 0.1644, 0.0003], ["N", 0.1698, 0.6615, 0.0144], ["N", 0.3338, 0.9992, 0.0136], ["N", 0.1653, 0.1676, 0.0142], ["N", 0.3335, 0.4989, 0.014], ["N", 0.5039, 0.8358, 0.012], ["N", 0.4994, 0.3304, 0.0137], ["N", 0.6686, 0.6663, 0.0125], ["N", 0.8311, 0.9972, 0.0133], ["N", 0.6655, 0.1669, 0.0133], ["N", 0.8319, 0.4996, 0.014], ["N", 0.0046, 0.8332, 0.0132], ["N", 0.9967, 0.3293, 0.0142], ["Ga", 0.1675, 0.6661, 0.0547], ["Ga", 0.3339, 0.0002, 0.0543], ["Ga", 0.1666, 0.1671, 0.0546], ["Ga", 0.3332, 0.5, 0.0544], ["Ga", 0.5008, 0.8338, 0.0535], ["Ga", 0.5001, 0.3329, 0.0542], ["Ga", 0.667, 0.6669, 0.0538], ["Ga", 0.8326, 0.9994, 0.0542], ["Ga", 0.6665, 0.1667, 0.0541], ["Ga", 0.8326, 0.4997, 0.0545], ["Ga", 0.0008, 0.8333, 0.0542], ["Ga", 0.9996, 0.3324, 0.0546], ["N", 0.0, 0.5, 0.0677], ["N", 0.1667, 0.8333, 0.0677], ["N", 0.0, 0.0, 0.0677], ["N", 0.1667, 0.3333, 0.0677], ["N", 0.3333, 0.6667, 0.0677], ["N", 0.3333, 0.1667, 0.0677], ["N", 0.5, 0.5, 0.0677], ["N", 0.6667, 0.8333, 0.0677], ["N", 0.5, 0.0, 0.0677], ["N", 0.6667, 0.3333, 0.0677], ["N", 0.8333, 0.6667, 0.0677], ["N", 0.8333, 0.1667, 0.0677], ["Ga", 0.0, 0.5, 0.1086], ["Ga", 0.1667, 0.8333, 0.1086], ["Ga", 0.0, 0.0, 0.1086], ["Ga", 0.1667, 0.3333, 0.1086], ["Ga", 0.3333, 0.6667, 0.1086], ["Ga", 0.3333, 0.1667, 0.1086], ["Ga", 0.5, 0.5, 0.1086], ["Ga", 0.6667, 0.8333, 0.1086], ["Ga", 0.5, 0.0, 0.1086], ["Ga", 0.6667, 0.3333, 0.1086], ["Ga", 0.8333, 0.6667, 0.1086], ["Ga", 0.8333, 0.1667, 0.1086], ["N", 0.1667, 0.6667, 0.122], ["N", 0.3333, 1.0, 0.122], ["N", 0.1667, 0.1667, 0.122], ["N", 0.3333, 0.5, 0.122], ["N", 0.5, 0.8333, 0.122], ["N", 0.5, 0.3333, 0.122], ["N", 0.6667, 0.6667, 0.122], ["N", 0.8333, 1.0, 0.122], ["N", 0.6667, 0.1667, 0.122], ["N", 0.8333, 0.5, 0.122], ["N", 0.0, 0.8333, 0.122], ["N", 1.0, 0.3333, 0.122], ["Ga", 0.1667, 0.6667, 0.163], ["Ga", 0.3333, 1.0, 0.163], ["Ga", 0.1667, 0.1667, 0.163], ["Ga", 0.3333, 0.5, 0.163], ["Ga", 0.5, 0.8333, 0.163], ["Ga", 0.5, 0.3333, 0.163], ["Ga", 0.6667, 0.6667, 0.163], ["Ga", 0.8333, 1.0, 0.163], ["Ga", 0.6667, 0.1667, 0.163], ["Ga", 0.8333, 0.5, 0.163], ["Ga", 0.0, 0.8333, 0.163], ["Ga", 1.0, 0.3333, 0.163], ["N", 0.0, 0.5, 0.1764], ["N", 0.1667, 0.8333, 0.1764], ["N", 0.0, 0.0, 0.1764], ["N", 0.1667, 0.3333, 0.1764], ["N", 0.3333, 0.6667, 0.1764], ["N", 0.3333, 0.1667, 0.1764], ["N", 0.5, 0.5, 0.1764], ["N", 0.6667, 0.8333, 0.1764], ["N", 0.5, 0.0, 0.1764], ["N", 0.6667, 0.3333, 0.1764], ["N", 0.8333, 0.6667, 0.1764], ["N", 0.8333, 0.1667, 0.1764], ["Ga", 0.0, 0.5, 0.2173], ["Ga", 0.1667, 0.8333, 0.2173], ["Ga", 0.0, 0.0, 0.2173], ["Ga", 0.1667, 0.3333, 0.2173], ["Ga", 0.3333, 0.6667, 0.2173], ["Ga", 0.3333, 0.1667, 0.2173], ["Ga", 0.5, 0.5, 0.2173], ["Ga", 0.6667, 0.8333, 0.2173], ["Ga", 0.5, 0.0, 0.2173], ["Ga", 0.6667, 0.3333, 0.2173], ["Ga", 0.8333, 0.6667, 0.2173], ["Ga", 0.8333, 0.1667, 0.2173], ["N", 0.1667, 0.6667, 0.2307], ["N", 0.3333, 1.0, 0.2307], ["N", 0.1667, 0.1667, 0.2307], ["N", 0.3333, 0.5, 0.2307], ["N", 0.5, 0.8333, 0.2307], ["N", 0.5, 0.3333, 0.2307], ["N", 0.6667, 0.6667, 0.2307], ["N", 0.8333, 1.0, 0.2307], ["N", 0.6667, 0.1667, 0.2307], ["N", 0.8333, 0.5, 0.2307], ["N", 0.0, 0.8333, 0.2307], ["N", 1.0, 0.3333, 0.2307], ["H", 0.3333, 1.0, 0.252], ["H", 0.1667, 0.1667, 0.252], ["H", 0.3333, 0.5, 0.252], ["H", 0.5, 0.8333, 0.252], ["H", 0.6667, 0.6667, 0.252], ["H", 0.6667, 0.1667, 0.252], ["H", 0.8333, 0.5, 0.252], ["H", 0.0, 0.8333, 0.252], ["H", 1.0, 0.3333, 0.252], ["O", 0.1851, 0.0531, 0.7362], ["Zn", 0.3306, 0.4884, 0.6408], ["O", 0.8195, 0.8373, 0.6742], ["O", 0.564, 0.8251, 0.7259], ["O", 0.7045, 0.3472, 0.8016], ["Dy", 0.5089, 0.8571, 0.9369], ["O", 0.3482, 0.1317, 0.7887], ["Dy", 0.1709, 0.6223, 0.9366], ["O", 0.263, 0.592, 0.7403], ["O", 0.9959, 0.9962, 0.9628], ["Dy", 0.8234, 0.4823, 0.6567], ["O", 0.0223, 0.6842, 0.9133], ["O", 0.9902, 0.4897, 0.964], ["O", 0.1918, 0.2771, 0.792], ["Dy", 0.1597, 0.805, 0.8788], ["Dy", 0.8602, 0.5019, 0.7678], ["Dy", 0.8388, 0.4956, 0.9337], ["O", 0.3546, 0.3132, 0.9086], ["O", 0.2466, 0.9856, 0.8464], ["Dy", 0.4714, 0.677, 0.7621], ["O", 0.558, 0.6639, 0.8813], ["O", 0.6318, 0.9501, 0.8982], ["Zn", 0.7332, 0.9063, 0.6996], ["Zn", 0.7776, 0.9257, 0.8891], ["Zn", 0.6164, 0.1959, 0.7317], ["O", 0.155, 0.3356, 0.6254], ["Dy", 0.3422, 0.1778, 0.8738], ["Zn", 0.3418, 0.9933, 0.641], ["Dy", 0.4064, 0.7227, 0.865], ["O", 0.3234, 0.7681, 0.9035], ["Zn", 0.4559, 0.8354, 0.6963], ["O", 0.1649, 0.3502, 0.9621], ["Zn", 0.6604, 0.6341, 0.9471], ["O", 0.307, 0.839, 0.6767], ["Dy", 0.1754, 0.6527, 0.6514], ["O", 0.3417, 0.6645, 0.6237], ["O", 0.4891, 0.2485, 0.7289], ["O", 0.0044, 0.6664, 0.6777], ["Zn", 0.9899, 0.3133, 0.9461], ["O", 0.6583, 0.3314, 0.6268], ["O", 0.4792, 0.1319, 0.671], ["O", 0.445, 0.6497, 0.6734], ["O", 0.6362, 0.9641, 0.6725], ["O", 0.6691, 0.831, 0.6242], ["Zn", 0.6018, 0.4751, 0.7209], ["O", 0.6897, 0.8289, 0.7754], ["Zn", 0.9787, 0.3066, 0.6441], ["Zn", 0.7138, 0.9766, 0.7515], ["Dy", 0.9334, 0.2751, 0.7072], ["O", 0.5058, 0.9356, 0.8453], ["Zn", 0.1494, 0.1727, 0.6497], ["O", 0.4129, 0.3143, 0.8361], ["Zn", 0.8568, 0.0195, 0.9446], ["O", 0.3106, 0.1472, 0.6251], ["Dy", 0.1296, 0.4168, 0.7675], ["O", 0.018, 0.7126, 0.7539], ["O", 0.3189, 0.1674, 0.9624], ["O", 0.1657, 0.8279, 0.6262], ["O", 0.5009, 0.9939, 0.6238], ["O", 0.9823, 0.1639, 0.6739], ["O", 0.9685, 0.4404, 0.7394], ["O", 0.4404, 0.4809, 0.7392], ["Dy", 0.642, 0.6641, 0.6543], ["Dy", 0.0574, 0.8661, 0.9413], ["O", 0.6412, 0.488, 0.6804], ["O", 0.8236, 0.6598, 0.6285], ["Zn", 0.6536, 0.1398, 0.653], ["O", 0.181, 0.8056, 0.963], ["O", 0.5006, 0.0182, 0.9598], ["O", 0.828, 0.1593, 0.9616], ["O", 0.6794, 0.5267, 0.9139], ["Dy", 0.6448, 0.1063, 0.8698], ["Zn", 0.4247, 0.4772, 0.8882], ["Zn", 0.197, 0.6318, 0.8107], ["O", 0.8786, 0.9787, 0.7287], ["Zn", 0.3163, 0.4178, 0.824], ["O", 0.4916, 0.4927, 0.9625], ["O", 0.6705, 0.338, 0.9607], ["O", 0.3022, 0.8122, 0.793], ["Zn", 0.5092, 0.8372, 0.6409], ["O", 0.937, 0.1034, 0.9061], ["O", 0.148, 0.0272, 0.6786], ["Dy", 0.1208, 0.6571, 0.7184], ["O", 0.8828, 0.8418, 0.8796], ["O", 0.2751, 0.4725, 0.8626], ["O", 0.0299, 0.9206, 0.7907], ["Zn", 0.5136, 0.2727, 0.8078], ["O", 0.0114, 0.4745, 0.7993], ["O", 0.7342, 0.5815, 0.7496], ["Dy", 0.302, 0.4774, 0.7032], ["O", 0.8481, 0.6713, 0.9606], ["Dy", 0.2077, 0.9055, 0.7679], ["Zn", 0.0594, 0.0855, 0.7088], ["Zn", 0.8541, 0.3508, 0.8221], ["O", 0.7465, 0.1511, 0.7379], ["O", 0.0252, 0.4203, 0.9119], ["O", 0.1352, 0.2882, 0.7304], ["Zn", 0.7326, 0.6652, 0.888], ["O", 0.3256, 0.5607, 0.7989], ["O", 0.1864, 0.9909, 0.9041], ["O", 0.1226, 0.4926, 0.6861], ["Dy", 0.1589, 0.0933, 0.8163], ["O", 0.8589, 0.2579, 0.8541], ["O", 0.1255, 0.1623, 0.8589], ["Zn", 0.0472, 0.0282, 0.8886], ["O", 0.3566, 0.6789, 0.961], ["O", 0.8066, 0.2977, 0.6759], ["O", 0.4962, 0.4923, 0.6245], ["Dy", 0.8688, 0.8158, 0.7583], ["O", 0.2053, 0.6927, 0.8486], ["O", 0.2955, 0.8695, 0.7309], ["O", 0.3095, 0.3391, 0.6713], ["O", 0.6796, 0.8292, 0.9572], ["O", 0.5236, 0.173, 0.8926], ["O", 0.9914, 0.4864, 0.6271], ["Dy", 0.002, 0.8438, 0.6541], ["Zn", 0.8311, 0.0032, 0.646], ["Dy", 0.4752, 0.3089, 0.6522], ["O", 0.9964, 0.0065, 0.6259], ["Dy", 0.0541, 0.3089, 0.8769], ["O", 0.815, 0.1542, 0.6257], ["Zn", 0.3178, 0.3376, 0.9473], ["Dy", 0.4897, 0.1898, 0.9382], ["Zn", 0.3501, 0.9194, 0.8253], ["Dy", 0.3101, 0.2541, 0.7541], ["Dy", 0.3175, 0.0298, 0.7027]]}, "structure_after_r2scan": {"lattice_angstrom": [[9.567, 5.524, 0.0], [-9.567, 5.524, 0.0], [0.0, 0.0, 47.811]], "sites_fractional": [["Ga", 0.9966, 0.4964, 0.5877], ["Ga", 0.1654, 0.8318, 0.5871], ["Ga", 0.9989, 0.0012, 0.5874], ["Ga", 0.1624, 0.3313, 0.5865], ["Ga", 0.3336, 0.6654, 0.5849], ["Ga", 0.3288, 0.1637, 0.5866], ["Ga", 0.4997, 0.4974, 0.5857], ["Ga", 0.6675, 0.8318, 0.5853], ["Ga", 0.5005, 0.9994, 0.5854], ["Ga", 0.6647, 0.3316, 0.5882], ["Ga", 0.831, 0.6646, 0.5891], ["Ga", 0.8284, 0.1631, 0.587], ["N", 0.1638, 0.664, 0.5738], ["N", 0.3311, 0.9977, 0.5733], ["N", 0.1643, 0.1663, 0.5732], ["N", 0.3316, 0.4968, 0.5731], ["N", 0.5003, 0.8322, 0.5725], ["N", 0.498, 0.3297, 0.5735], ["N", 0.6672, 0.6641, 0.5733], ["N", 0.8331, 0.9998, 0.573], ["N", 0.6656, 0.1676, 0.5732], ["N", 0.8318, 0.4995, 0.5745], ["N", 0.9977, 0.8318, 0.5746], ["N", 0.9959, 0.3312, 0.5736], ["Ga", 0.1657, 0.6662, 0.5328], ["Ga", 0.3329, 0.9997, 0.5326], ["Ga", 0.1663, 0.1666, 0.5326], ["Ga", 0.3331, 0.4991, 0.5324], ["Ga", 0.5004, 0.8335, 0.532], ["Ga", 0.5001, 0.3325, 0.5328], ["Ga", 0.6675, 0.6663, 0.5326], ["Ga", 0.8339, 0.0006, 0.5325], ["Ga", 0.667, 0.1675, 0.5326], ["Ga", 0.833, 0.5002, 0.5334], ["Ga", 0.9992, 0.8329, 0.5334], ["Ga", 0.9993, 0.3332, 0.5328], ["N", 0.0, 0.5, 0.5191], ["N", 0.1667, 0.8333, 0.5191], ["N", 0.0, 0.0, 0.5191], ["N", 0.1667, 0.3333, 0.5191], ["N", 0.3333, 0.6667, 0.5191], ["N", 0.3333, 0.1667, 0.5191], ["N", 0.5, 0.5, 0.5191], ["N", 0.6667, 0.8333, 0.5191], ["N", 0.5, 0.0, 0.5191], ["N", 0.6667, 0.3333, 0.5191], ["N", 0.8333, 0.6667, 0.5191], ["N", 0.8333, 0.1667, 0.5191], ["Ga", 0.0, 0.5, 0.4782], ["Ga", 0.1667, 0.8333, 0.4782], ["Ga", 0.0, 0.0, 0.4782], ["Ga", 0.1667, 0.3333, 0.4782], ["Ga", 0.3333, 0.6667, 0.4782], ["Ga", 0.3333, 0.1667, 0.4782], ["Ga", 0.5, 0.5, 0.4782], ["Ga", 0.6667, 0.8333, 0.4782], ["Ga", 0.5, 0.0, 0.4782], ["Ga", 0.6667, 0.3333, 0.4782], ["Ga", 0.8333, 0.6667, 0.4782], ["Ga", 0.8333, 0.1667, 0.4782], ["N", 0.1667, 0.6667, 0.4648], ["N", 0.3333, 1.0, 0.4648], ["N", 0.1667, 0.1667, 0.4648], ["N", 0.3333, 0.5, 0.4648], ["N", 0.5, 0.8333, 0.4648], ["N", 0.5, 0.3333, 0.4648], ["N", 0.6667, 0.6667, 0.4648], ["N", 0.8333, 1.0, 0.4648], ["N", 0.6667, 0.1667, 0.4648], ["N", 0.8333, 0.5, 0.4648], ["N", 0.0, 0.8333, 0.4648], ["N", 1.0, 0.3333, 0.4648], ["Ga", 0.1667, 0.6667, 0.4239], ["Ga", 0.3333, 1.0, 0.4239], ["Ga", 0.1667, 0.1667, 0.4239], ["Ga", 0.3333, 0.5, 0.4239], ["Ga", 0.5, 0.8333, 0.4239], ["Ga", 0.5, 0.3333, 0.4239], ["Ga", 0.6667, 0.6667, 0.4239], ["Ga", 0.8333, 1.0, 0.4239], ["Ga", 0.6667, 0.1667, 0.4239], ["Ga", 0.8333, 0.5, 0.4239], ["Ga", 0.0, 0.8333, 0.4239], ["Ga", 1.0, 0.3333, 0.4239], ["N", 0.0, 0.5, 0.4105], ["N", 0.1667, 0.8333, 0.4105], ["N", 0.0, 0.0, 0.4105], ["N", 0.1667, 0.3333, 0.4105], ["N", 0.3333, 0.6667, 0.4105], ["N", 0.3333, 0.1667, 0.4105], ["N", 0.5, 0.5, 0.4105], ["N", 0.6667, 0.8333, 0.4105], ["N", 0.5, 0.0, 0.4105], ["N", 0.6667, 0.3333, 0.4105], ["N", 0.8333, 0.6667, 0.4105], ["N", 0.8333, 0.1667, 0.4105], ["Ga", 0.0, 0.5, 0.3696], ["Ga", 0.1667, 0.8333, 0.3696], ["Ga", 0.0, 0.0, 0.3696], ["Ga", 0.1667, 0.3333, 0.3696], ["Ga", 0.3333, 0.6667, 0.3696], ["Ga", 0.3333, 0.1667, 0.3696], ["Ga", 0.5, 0.5, 0.3696], ["Ga", 0.6667, 0.8333, 0.3696], ["Ga", 0.5, 0.0, 0.3696], ["Ga", 0.6667, 0.3333, 0.3696], ["Ga", 0.8333, 0.6667, 0.3696], ["Ga", 0.8333, 0.1667, 0.3696], ["N", 0.1667, 0.6667, 0.3562], ["N", 0.3333, 1.0, 0.3562], ["N", 0.1667, 0.1667, 0.3562], ["N", 0.3333, 0.5, 0.3562], ["N", 0.5, 0.8333, 0.3562], ["N", 0.5, 0.3333, 0.3562], ["N", 0.6667, 0.6667, 0.3562], ["N", 0.8333, 1.0, 0.3562], ["N", 0.6667, 0.1667, 0.3562], ["N", 0.8333, 0.5, 0.3562], ["N", 0.0, 0.8333, 0.3562], ["N", 1.0, 0.3333, 0.3562], ["H", 0.3333, 1.0, 0.3348], ["H", 0.1667, 0.1667, 0.3348], ["H", 0.3333, 0.5, 0.3348], ["H", 0.5, 0.8333, 0.3348], ["H", 0.6667, 0.6667, 0.3348], ["H", 0.6667, 0.1667, 0.3348], ["H", 0.8333, 0.5, 0.3348], ["H", 0.0, 0.8333, 0.3348], ["H", 1.0, 0.3333, 0.3348], ["Ga", 0.0001, 0.5005, 0.0022], ["Ga", 0.1722, 0.8308, 0.9998], ["Ga", 0.0032, 0.003, 0.001], ["Ga", 0.1671, 0.3369, 0.0002], ["Ga", 0.3384, 0.6672, 1.0], ["Ga", 0.3309, 0.1691, 0.0004], ["Ga", 0.4993, 0.499, 0.0002], ["Ga", 0.671, 0.8341, 0.9982], ["Ga", 0.5012, 0.0071, 0.9996], ["Ga", 0.6694, 0.3371, 0.9996], ["Ga", 0.839, 0.6685, 0.9995], ["Ga", 0.8315, 0.1676, 0.0006], ["N", 0.1711, 0.6656, 0.014], ["N", 0.3335, 0.0018, 0.0132], ["N", 0.1665, 0.1704, 0.014], ["N", 0.3351, 0.5014, 0.0139], ["N", 0.5058, 0.8392, 0.0119], ["N", 0.5016, 0.3339, 0.0136], ["N", 0.6702, 0.6687, 0.0122], ["N", 0.8331, 0.9998, 0.0131], ["N", 0.6671, 0.1701, 0.0135], ["N", 0.8336, 0.5022, 0.0139], ["N", 0.005, 0.8346, 0.013], ["N", 0.9991, 0.3325, 0.014], ["Ga", 0.1677, 0.6668, 0.0545], ["Ga", 0.3333, 0.0003, 0.0541], ["Ga", 0.1668, 0.1675, 0.0545], ["Ga", 0.3334, 0.5001, 0.0544], ["Ga", 0.5013, 0.8345, 0.0536], ["Ga", 0.5004, 0.3334, 0.0542], ["Ga", 0.6673, 0.6672, 0.0537], ["Ga", 0.8328, 0.9996, 0.0541], ["Ga", 0.6666, 0.1673, 0.0542], ["Ga", 0.8327, 0.5002, 0.0545], ["Ga", 0.0008, 0.8332, 0.054], ["Ga", 0.0001, 0.3329, 0.0545], ["N", 0.0, 0.5, 0.0677], ["N", 0.1667, 0.8333, 0.0677], ["N", 0.0, 0.0, 0.0677], ["N", 0.1667, 0.3333, 0.0677], ["N", 0.3333, 0.6667, 0.0677], ["N", 0.3333, 0.1667, 0.0677], ["N", 0.5, 0.5, 0.0677], ["N", 0.6667, 0.8333, 0.0677], ["N", 0.5, 0.0, 0.0677], ["N", 0.6667, 0.3333, 0.0677], ["N", 0.8333, 0.6667, 0.0677], ["N", 0.8333, 0.1667, 0.0677], ["Ga", 0.0, 0.5, 0.1086], ["Ga", 0.1667, 0.8333, 0.1086], ["Ga", 0.0, 0.0, 0.1086], ["Ga", 0.1667, 0.3333, 0.1086], ["Ga", 0.3333, 0.6667, 0.1086], ["Ga", 0.3333, 0.1667, 0.1086], ["Ga", 0.5, 0.5, 0.1086], ["Ga", 0.6667, 0.8333, 0.1086], ["Ga", 0.5, 0.0, 0.1086], ["Ga", 0.6667, 0.3333, 0.1086], ["Ga", 0.8333, 0.6667, 0.1086], ["Ga", 0.8333, 0.1667, 0.1086], ["N", 0.1667, 0.6667, 0.122], ["N", 0.3333, 1.0, 0.122], ["N", 0.1667, 0.1667, 0.122], ["N", 0.3333, 0.5, 0.122], ["N", 0.5, 0.8333, 0.122], ["N", 0.5, 0.3333, 0.122], ["N", 0.6667, 0.6667, 0.122], ["N", 0.8333, 1.0, 0.122], ["N", 0.6667, 0.1667, 0.122], ["N", 0.8333, 0.5, 0.122], ["N", 0.0, 0.8333, 0.122], ["N", 1.0, 0.3333, 0.122], ["Ga", 0.1667, 0.6667, 0.163], ["Ga", 0.3333, 1.0, 0.163], ["Ga", 0.1667, 0.1667, 0.163], ["Ga", 0.3333, 0.5, 0.163], ["Ga", 0.5, 0.8333, 0.163], ["Ga", 0.5, 0.3333, 0.163], ["Ga", 0.6667, 0.6667, 0.163], ["Ga", 0.8333, 1.0, 0.163], ["Ga", 0.6667, 0.1667, 0.163], ["Ga", 0.8333, 0.5, 0.163], ["Ga", 0.0, 0.8333, 0.163], ["Ga", 1.0, 0.3333, 0.163], ["N", 0.0, 0.5, 0.1764], ["N", 0.1667, 0.8333, 0.1764], ["N", 0.0, 0.0, 0.1764], ["N", 0.1667, 0.3333, 0.1764], ["N", 0.3333, 0.6667, 0.1764], ["N", 0.3333, 0.1667, 0.1764], ["N", 0.5, 0.5, 0.1764], ["N", 0.6667, 0.8333, 0.1764], ["N", 0.5, 0.0, 0.1764], ["N", 0.6667, 0.3333, 0.1764], ["N", 0.8333, 0.6667, 0.1764], ["N", 0.8333, 0.1667, 0.1764], ["Ga", 0.0, 0.5, 0.2173], ["Ga", 0.1667, 0.8333, 0.2173], ["Ga", 0.0, 0.0, 0.2173], ["Ga", 0.1667, 0.3333, 0.2173], ["Ga", 0.3333, 0.6667, 0.2173], ["Ga", 0.3333, 0.1667, 0.2173], ["Ga", 0.5, 0.5, 0.2173], ["Ga", 0.6667, 0.8333, 0.2173], ["Ga", 0.5, 0.0, 0.2173], ["Ga", 0.6667, 0.3333, 0.2173], ["Ga", 0.8333, 0.6667, 0.2173], ["Ga", 0.8333, 0.1667, 0.2173], ["N", 0.1667, 0.6667, 0.2307], ["N", 0.3333, 1.0, 0.2307], ["N", 0.1667, 0.1667, 0.2307], ["N", 0.3333, 0.5, 0.2307], ["N", 0.5, 0.8333, 0.2307], ["N", 0.5, 0.3333, 0.2307], ["N", 0.6667, 0.6667, 0.2307], ["N", 0.8333, 1.0, 0.2307], ["N", 0.6667, 0.1667, 0.2307], ["N", 0.8333, 0.5, 0.2307], ["N", 0.0, 0.8333, 0.2307], ["N", 1.0, 0.3333, 0.2307], ["H", 0.3333, 1.0, 0.252], ["H", 0.1667, 0.1667, 0.252], ["H", 0.3333, 0.5, 0.252], ["H", 0.5, 0.8333, 0.252], ["H", 0.6667, 0.6667, 0.252], ["H", 0.6667, 0.1667, 0.252], ["H", 0.8333, 0.5, 0.252], ["H", 0.0, 0.8333, 0.252], ["H", 1.0, 0.3333, 0.252], ["O", 0.1934, 0.0646, 0.7367], ["Zn", 0.3333, 0.49, 0.6407], ["O", 0.8238, 0.8396, 0.6742], ["O", 0.5735, 0.8356, 0.7254], ["O", 0.7127, 0.3707, 0.8033], ["Dy", 0.5053, 0.8607, 0.9385], ["O", 0.3572, 0.1512, 0.7906], ["Dy", 0.1703, 0.6245, 0.9367], ["O", 0.2725, 0.6036, 0.7396], ["O", 0.9973, 0.9964, 0.9627], ["Dy", 0.8274, 0.4866, 0.6566], ["O", 0.026, 0.68, 0.9119], ["O", 0.9897, 0.4917, 0.964], ["O", 0.1958, 0.2874, 0.7928], ["Dy", 0.1739, 0.8128, 0.8799], ["Dy", 0.87, 0.5171, 0.7681], ["Dy", 0.8416, 0.4911, 0.9321], ["O", 0.3595, 0.325, 0.9064], ["O", 0.2509, 0.9928, 0.8467], ["Dy", 0.4818, 0.6864, 0.7613], ["O", 0.5697, 0.6542, 0.871], ["O", 0.6135, 0.9192, 0.8968], ["Zn", 0.7425, 0.9129, 0.6997], ["Zn", 0.7734, 0.9112, 0.8967], ["Zn", 0.6209, 0.2033, 0.7328], ["O", 0.1561, 0.3373, 0.6255], ["Dy", 0.348, 0.1757, 0.8754], ["Zn", 0.345, 0.9967, 0.6412], ["Dy", 0.4295, 0.7428, 0.8662], ["O", 0.3279, 0.773, 0.9044], ["Zn", 0.4654, 0.8405, 0.6951], ["O", 0.1671, 0.3552, 0.9616], ["Zn", 0.6622, 0.6283, 0.9457], ["O", 0.3067, 0.8381, 0.6786], ["Dy", 0.1784, 0.6553, 0.6517], ["O", 0.3421, 0.6644, 0.6236], ["O", 0.4931, 0.2547, 0.7288], ["O", 0.0081, 0.6699, 0.6777], ["Zn", 0.9902, 0.3163, 0.9464], ["O", 0.6611, 0.3347, 0.6268], ["O", 0.4842, 0.1329, 0.6708], ["O", 0.4505, 0.6554, 0.6731], ["O", 0.6435, 0.9665, 0.6716], ["O", 0.6709, 0.8302, 0.6237], ["Zn", 0.6109, 0.4858, 0.7208], ["O", 0.6984, 0.8396, 0.7753], ["Zn", 0.9796, 0.3096, 0.6447], ["Zn", 0.7219, 0.9878, 0.7514], ["Dy", 0.9426, 0.2859, 0.7076], ["O", 0.5226, 0.9549, 0.8461], ["Zn", 0.1525, 0.176, 0.6499], ["O", 0.4184, 0.3329, 0.8399], ["Zn", 0.8589, 0.0246, 0.9464], ["O", 0.3148, 0.1511, 0.6251], ["Dy", 0.1377, 0.431, 0.7674], ["O", 0.0274, 0.7261, 0.7544], ["O", 0.3246, 0.1816, 0.9622], ["O", 0.1695, 0.8306, 0.6264], ["O", 0.5017, 0.9928, 0.6238], ["O", 0.9892, 0.1682, 0.675], ["O", 0.9771, 0.4539, 0.7396], ["O", 0.4488, 0.4906, 0.739], ["Dy", 0.6462, 0.6662, 0.6542], ["Dy", 0.0395, 0.857, 0.9387], ["O", 0.6462, 0.4913, 0.6802], ["O", 0.8275, 0.6627, 0.6285], ["Zn", 0.6582, 0.1422, 0.6529], ["O", 0.1719, 0.8059, 0.9616], ["O", 0.4999, 0.025, 0.9604], ["O", 0.8268, 0.1633, 0.9618], ["O", 0.682, 0.5234, 0.9129], ["Dy", 0.6635, 0.1084, 0.8729], ["Zn", 0.427, 0.4657, 0.8779], ["Zn", 0.2094, 0.6465, 0.8107], ["O", 0.8873, 0.9898, 0.7288], ["Zn", 0.312, 0.4278, 0.823], ["O", 0.4927, 0.4989, 0.962], ["O", 0.674, 0.3423, 0.9607], ["O", 0.3171, 0.8286, 0.7931], ["Zn", 0.5117, 0.8362, 0.6403], ["O", 0.9241, 0.1058, 0.9058], ["O", 0.1546, 0.0299, 0.6787], ["Dy", 0.131, 0.6705, 0.7184], ["O", 0.8905, 0.836, 0.8947], ["O", 0.2706, 0.4819, 0.8607], ["O", 0.0363, 0.932, 0.7915], ["Zn", 0.521, 0.2919, 0.8105], ["O", 0.0196, 0.4907, 0.7998], ["O", 0.7433, 0.5958, 0.7494], ["Dy", 0.3083, 0.4846, 0.7031], ["O", 0.8466, 0.6674, 0.96], ["Dy", 0.2167, 0.9178, 0.7689], ["Zn", 0.0679, 0.0944, 0.7085], ["Zn", 0.861, 0.3657, 0.8227], ["O", 0.7556, 0.1646, 0.7388], ["O", 0.0204, 0.4204, 0.9121], ["O", 0.1442, 0.3007, 0.7311], ["Zn", 0.7287, 0.6571, 0.8855], ["O", 0.331, 0.5712, 0.7968], ["O", 0.1911, 0.9971, 0.9044], ["O", 0.1273, 0.4973, 0.6866], ["Dy", 0.1651, 0.1034, 0.8173], ["O", 0.8672, 0.2694, 0.8542], ["O", 0.1252, 0.1641, 0.8601], ["Zn", 0.0469, 0.0357, 0.8901], ["O", 0.3554, 0.6828, 0.9615], ["O", 0.8178, 0.3021, 0.6749], ["O", 0.499, 0.4936, 0.6245], ["Dy", 0.8789, 0.83, 0.7585], ["O", 0.2336, 0.7183, 0.8481], ["O", 0.3025, 0.8807, 0.7321], ["O", 0.3142, 0.3442, 0.6714], ["O", 0.6799, 0.8339, 0.9568], ["O", 0.5321, 0.1701, 0.8937], ["O", 0.9949, 0.491, 0.627], ["Dy", 0.0067, 0.847, 0.6542], ["Zn", 0.8328, 0.0041, 0.646], ["Dy", 0.4791, 0.3114, 0.6525], ["O", 0.9988, 0.0089, 0.626], ["Dy", 0.0594, 0.3172, 0.8767], ["O", 0.8187, 0.1559, 0.6256], ["Zn", 0.3212, 0.3477, 0.9451], ["Dy", 0.4923, 0.1964, 0.9386], ["Zn", 0.3605, 0.9288, 0.8264], ["Dy", 0.3169, 0.2654, 0.7548], ["Dy", 0.3248, 0.0373, 0.7032]]}, "definitions": "The barrier for holes is the channel's valence edge less the insulator's, and that for electrons is the insulator's conduction edge less the channel's. By our own rule, the glass's valence edge passes over one filled level for every 20 anions, which in oxides usually puts it 0.2 to 0.7 eV under the highest, and with nitrogen can put it further. Its conduction edge passes over up to as many empty levels that are spread over fewer than ten atoms.", "run_times": ["r²SCAN and HSE06 on the channel's crystal in our DFT code (4 atoms): 11 s on 16 vCPUs (Intel Xeon).", "melt, quench and vibrations of the glass with PET-MAD, 6 runs (117 atoms): 1,708 to 1,811 s each on 4 vCPUs (AMD EPYC).", "r²SCAN relaxation of the glass in our DFT code, 6 runs (117 atoms): 115 to 1,409 s each on 16 vCPUs (AMD EPYC).", "levels of the glass in our DFT code, once with HSE06 and twice with dielectric-dependent PBE0, 6 runs (117 atoms): 348 to 911 s each on 16 vCPUs (AMD EPYC, Intel Xeon).", "melt and quench of the insulator on the channel with PET-MAD, 10 runs (294 atoms): 773 to 1,813 s each on 16 vCPUs (AMD EPYC, Intel Xeon).", "r²SCAN relaxation of the stack in our DFT code, 10 runs (384 atoms): 349 to 918 s each on 16 vCPUs (AMD EPYC)."]}